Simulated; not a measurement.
{"property": "capture of carriers at a defect's level", "host": "diamond", "formula": "C", "space_group": "Fd-3m", "defect": "Pt on a site of C", "symbol": "Pt_C", "level": "(-1/-2)", "series": ["Capture at the levels of Pt_C in diamond", "Capture at the (-1/-2) level of Pt_C in diamond, alone and with a neighbouring defect", "Capture at the (-1/-2) level of defects on a site of C in diamond", "Capture at the (-1/-2) level of Pt on a group-IV site, in several hosts"], "method": "Every value is calculated by DFT, and not measured, in our plane-wave PAW DFT code. Each is under its method's name: the screened hybrid HSE06; DD-r²SCAN, which is r²SCAN with a share of 1/ε∞ = 0.173 of unscreened exact exchange; the middle-range hybrid HISS; or plain r²SCAN, whose gap is too narrow. The cell has 216 sites, on r²SCAN's lattice, with a shifted 2×2×2 k-mesh and smooth cutoffs centred on 390 eV (HSE06 and HISS) and 570 eV (DD-r²SCAN and r²SCAN). Each charge's start came from a search of many sites, shapes and spins in r²SCAN and HSE06. HSE06 relaxed those starts. To find two states that a downhill path joins, one charge's structure is then given the other charge and relaxed. Each method relaxed both states at those spins, and followed each along the line through the minima, with closed shells kept unpolarised. Lower electronic states were searched for at both minima's structures, and not at the other points. The points take a looser SCF tolerance than the default, which moved a test's energy by under 0.2 meV. Where the carrier leaves its orbital on the defect, the difference of the two curves is extended as a straight line. Levels have Kumagai and Oba's correction (Phys. Rev. B 89, 195205), and count from that method's own band edges. Cross-sections follow Alkauskas, Yan and Van de Walle (Phys. Rev. B 90, 075202), on each method's anharmonic curves. All take HSE06's electron–phonon coupling with the bands within 26 meV of the edge, uncorrected for the cell's charge, and a point charge's Sommerfeld factor at HSE06's harmonic mean mass. That analysis is by our own code. There is no spin–orbit coupling, dispersion term, vibrational entropy or narrowing of the gap by vibrations.", "lab_check": {"result": "This kind missed most of the marks that were set before it was compared with measurements. Only its levels passed. The figures are HSE06's, mostly for Si, Ge and GaN, and no gate oxide or silicon nitride was checked.", "levels": "Passed in HSE06 and DD-r²SCAN, and missed in the other two. 55 of 57 were found, and missed by 0.13 eV on average (10% of the gap), and by up to 0.67. DD-r²SCAN's missed by 0.13, HISS's by 0.18 and r²SCAN's by 0.28. Differences within a host missed by 0.14 eV, which is 90% of their mean size, though those over 0.2 eV had the right sign in 93% of pairs. The only three in oxides (Ga₂O₃ and ZnO) were all about 0.4 eV too shallow (34 to 71% of their depth). HSE06's gaps of GaN and AlN are 8% too narrow, and the other hybrids' 5 to 16% too wide. Oxides' gaps may be further off.", "relaxation_energies": "Missed. 20 were too large by 0.17 eV on average (53% of the measured mean), as an offset and not a factor, and the other hybrids' were larger still. In GaN about 0.07 eV of that comes from how the measured ones are defined. Changes within a host were good to 28%, and those over 0.1 eV had the right sign in 96% of pairs. Ten phonon energies were 37% too low, largely as they leave out the ions beyond the cell.", "light": "Missed. All 16 energies were too low, by 0.45 eV on average (17%; DD-r²SCAN's missed by 12% and HISS's by 11%) and by up to 1.3 in ZnO, though changes over 0.2 eV within a host all had the right sign. Ten widths in GaN were within 11% on average, but their order was unreliable.", "cross_sections": "Missed badly. 30 of 44 got a value. The 16 that release under three times their relaxation energy were off by a median factor of 10, and by up to 10⁵. The other 14 were off by a median factor of about 6,000, and by up to 10¹⁰ or more, nearly all too low, as were all 7 at attractive centres.", "barriers": "Missed. The cross-sections' own had a value for only 11, which missed by 0.02 eV on average, or as much as their size. Of the 16 classical barriers on the curves, 8 were under 0.1 eV, and the rest were 0.12 to 2.3 eV. So a high barrier or a small cross-section here doesn't show that the real capture is slow."}, "known_error": "A random sample, of 69 levels of 25 defects, was repeated in HSE06 in a cell about twice as large, at one k-point. In gaps over 2 eV the levels moved by 0.3% of the gap on average, the relaxation energies by 1.5% of their mean and the barriers by 5% of theirs. In narrower gaps those were 1.3%, 7% and 27%, the last mostly in a few cases. Cross-sections typically moved under twofold, but at worst by over 10⁵ (in Ge). By the later, fuller set of those repeats, about one in nine distances between the minima, and one in seven Huang–Rhys factors, moved by 10% or more. Searching 26 crossings in all coordinates changed their barriers by about 20% of their mean, and lowered 5 by over 0.1 eV. In a small cell, VASP's HSE06 repeated 172 sums of the two relaxation energies to 0.3% of their mean in the wider gaps, and to 0.5% in the narrower. In one more it ended in another electronic state, and was 55% higher. A barrier that rests on an extended curve is rough. Searching 47 defects again, with three times the random moves, found a state that was over 0.1 eV lower at 5 of their 154 stable charges (3%), all in oxides.", "definitions": "Q is the mass-weighted distance along the straight line from the higher charge's minimum (x = 0) to the lower's (x = 1). A charge's relaxation energy is its energy at the other's structure above its own minimum. Its phonon energy is from the cell's curvature along Q about that minimum, and its Huang–Rhys factor counts the phonons in its relaxation. A barrier on the curves is the least classical energy at which the two states meet, with the carrier at its band's edge. Tunnelling or a crossing off the line can make a real activation energy far lower, and a repulsive centre's field adds to it. Marcus's is (released − λ)²/4λ, for the mean relaxation energy λ, where the two are within twofold. A capture is inverted if it releases more than the final charge's relaxation energy. Light's energies are vertical ones, between the level and that band's edge. They're given where they lie in the gap and both charges keep the carrier on the defect, and don't show that it glows. A width is at half height, for a Gaussian. It takes one vibration along the line for all those in the cell, and so is narrower than they would give wherever soft and stiff ones both take part. A cross-section is for direct capture by many phonons alone, into one final structure, and is the coefficient over √(3kT/m), with the density-of-states mass. It leaves out capture through excited or hydrogen-like states, other vibrations, Auger capture and light, so a real one can be far larger. The carrier is taken to be in its band, though many oxides trap holes by themselves. A host's atom between the sites, with an empty site beside it, has sometimes just swung aside by about 1 Å, with its bonds whole. A small v is a vacancy.", "notes_with_values_in_HSE06_unless_they_name_another_method": ["Some of these results are doubtful; see the notes after them."], "band_gap_eV": {"HSE06": 5.29, "DD-r²SCAN": 5.59, "HISS": 6.02, "r²SCAN": 4.36}, "level_above_valence_band_eV": {"HSE06": 5.24, "DD-r²SCAN": 5.45, "HISS": 5.75, "r²SCAN": 4.71}, "distance_between_the_minima_u½Å": {"HSE06": 1.46, "DD-r²SCAN": 1.46, "HISS": 1.49, "r²SCAN": 1.39}, "longest_move_of_an_atom_Å": {"HSE06": 0.1, "DD-r²SCAN": 0.1, "HISS": 0.1, "r²SCAN": 0.09}, "states": [{"charge": -1, "net_spin_μB": 3, "structure_in_HSE06": "One Pt lies on a 4-fold site of C, with 4 C at 1.88 Å.", "relaxation_energy_eV": {"HSE06": 0.2, "DD-r²SCAN": 0.2, "HISS": 0.22, "r²SCAN": 0.18}, "phonon_energy_meV": {"HSE06": 28, "DD-r²SCAN": 29, "HISS": 29, "r²SCAN": 28}, "Huang_Rhys_factor": {"HSE06": 7.1, "DD-r²SCAN": 7.1, "HISS": 7.6, "r²SCAN": 6.4}}, {"charge": -2, "net_spin_μB": 2, "structure_in_HSE06": "One Pt lies on a 4-fold site of C, with 7 C at 1.89 to 2.52 Å.", "relaxation_energy_eV": {"HSE06": 0.19, "DD-r²SCAN": 0.2, "HISS": 0.22, "r²SCAN": 0.14}, "phonon_energy_meV": {"HSE06": 29, "DD-r²SCAN": 29, "HISS": 30, "r²SCAN": 27}, "Huang_Rhys_factor": {"HSE06": 6.8, "DD-r²SCAN": 6.9, "HISS": 7.5, "r²SCAN": 5.0}}], "electron_capture": {"reaction": "Pt_C(-1) + e⁻ → Pt_C(-2)", "centre": "repulsive", "energy_released_eV": {"HSE06": 0.05, "DD-r²SCAN": 0.13, "HISS": 0.27, "r²SCAN": -0.35}, "barrier_rests_on_an_extended_curve_in": "HISS", "barrier_on_the_curves_eV": {"HSE06": 0.03, "DD-r²SCAN": 0.01, "HISS": 0.0}, "Marcus's_barrier_eV": {"HSE06": 0.03, "DD-r²SCAN": 0.01, "HISS": 0.0, "r²SCAN": 0.41}, "absorbed_light_that_frees_the_carrier_eV": {"HSE06": 0.25, "DD-r²SCAN": 0.34, "HISS": 0.49}, "direct_multiphonon_cross_section_at_300_K_cm²": {"HSE06": 2.1e-19, "DD-r²SCAN": 7.9e-19, "HISS": 1.5e-18, "r²SCAN": "under 1e-24"}, "its_range_among_the_hybrids_in_decades": 0.9, "in_HSE06": {"coupling_eV_per_u½Å": 0.019, "coupling_taken_at": "Pt_C(-2)", "Sommerfeld_factor_at_300_K": 0.00065, "coefficient_at_300_K_cm³_per_s": 3.6e-12, "cross_section_cm²": {"150 K": 1.6e-20, "450 K": 6.4e-19}, "its_activation_energy_near_300_K_eV": 0.08}}, "hole_capture": {"reaction": "Pt_C(-2) + h⁺ → Pt_C(-1)", "centre": "attractive", "energy_released_eV": {"HSE06": 5.24, "DD-r²SCAN": 5.45, "HISS": 5.75, "r²SCAN": 4.71}, "barrier_on_the_curves_eV": {"HSE06": "over 2.5", "DD-r²SCAN": "over 2.5", "HISS": "over 2.5", "r²SCAN": "over 2.5"}, "Marcus's_barrier_eV": {"HSE06": "over 2.5", "DD-r²SCAN": "over 2.5", "HISS": "over 2.5", "r²SCAN": "over 2.5"}, "emitted_light_eV": {"HSE06": 5.04, "DD-r²SCAN": 5.25, "HISS": 5.53}, "its_width_at_0_K_eV": {"HSE06": 0.18, "DD-r²SCAN": 0.18, "HISS": 0.18}, "absorbed_light_that_frees_the_carrier_eV": {"HISS": 5.98}, "doubts_on_the_cross_section": "In HSE06 the capture releases over three times its relaxation energy, where one vibration gives far too little, and other routes usually take over. An attractive centre often captures much faster through its hydrogen-like states.", "direct_multiphonon_cross_section_at_300_K_cm²": {"HSE06": "under 1e-24", "DD-r²SCAN": "under 1e-24", "HISS": "under 1e-24", "r²SCAN": "under 1e-24"}, "in_HSE06": {"coupling_eV_per_u½Å": 0.013, "coupling_taken_at": "Pt_C(-1)", "Sommerfeld_factor_at_300_K": 32.0}}, "agreement_between_methods": {"the_level_lies": {"in the gap's upper half": "HSE06, DD-r²SCAN and HISS", "outside the gap": "r²SCAN"}, "the_lower_barrier_on_the_curves_is": {"the electron's": "HSE06, DD-r²SCAN, HISS and r²SCAN"}, "the_electron's_capture_is": {"not inverted": "HSE06, DD-r²SCAN and r²SCAN", "inverted": "HISS"}, "the_hole's_capture_is": {"inverted": "HSE06, DD-r²SCAN, HISS and r²SCAN"}, "range_of_λ_among_the_hybrids_as_percent_of_its_mean": 12}, "atoms_in_HSE06": {"orbital_that_takes_the_carrier": "By Löwdin's projections at x = 0.5 and one k-point, which can make like atoms differ, it has 32% on C3 (mostly p) and 27% on Pt1 (mostly d), and 4% on the half of the atoms that is furthest from the defect.", "bonds_and_near_distances_that_change_most_Å_from_-1_to_-2": ["C7–Pt1 2.585 → 2.517", "C5–Pt1 2.585 → 2.517", "C6–Pt1 2.585 → 2.518", "C10–C1 1.493 → 1.471", "C8–C4 1.493 → 1.472", "C9–C2 1.493 → 1.472"], "columns": "atom | place at x = 0, in Å from the defect's middle | move to x = 1, in Å | moments at x = 0 and 1, in μB", "nearest_atoms": ["Pt1 | 0.00 0.00 0.00 | -0.05 0.05 -0.05 | 0.98 0.67", "C1 | 1.08 -1.08 -1.08 | 0.00 0.00 0.05 | 0.22 0.16", "C2 | -1.08 -1.08 1.08 | 0.05 0.00 0.00 | 0.22 0.16", "C3 | -1.08 1.08 -1.08 | -0.06 0.06 -0.06 | 0.22 0.03", "C4 | 1.08 1.08 1.08 | 0.00 -0.05 0.00 | 0.22 0.16", "C5 | -1.83 0.02 -1.83 | -0.01 0.01 -0.01 | 0.03 0.02", "C6 | -1.83 1.83 -0.02 | -0.01 0.01 -0.01 | 0.03 0.02", "C7 | -0.02 1.83 -1.83 | -0.01 0.01 -0.01 | 0.03 0.02", "C8 | 1.83 0.02 1.83 | 0.01 -0.01 0.01 | 0.03 0.01", "C9 | -0.02 -1.83 1.83 | 0.01 -0.01 0.01 | 0.03 0.01", "C10 | 1.83 -1.83 -0.02 | 0.01 -0.01 0.01 | 0.03 0.01"]}, "curves_in_HSE06": {"columns": "x | Q in u½Å | the cell's energy in eV above its own minimum, of Pt_C(-1) | of Pt_C(-2). Brackets mark a point that the curve leaves out, as one charge's electrons are changing their state there or before it, and a dash one that wasn't obtained.", "points": ["-3.44 | -5.02 | 2.602 | –", "-2.55 | -3.72 | 1.407 | –", "-1.69 | -2.47 | 0.607 | –", "-0.83 | -1.21 | 0.143 | (0.230)", "0.00 | 0.00 | 0.000 | 0.194", "0.25 | 0.36 | 0.013 | 0.111", "0.50 | 0.73 | 0.051 | 0.050", "0.75 | 1.09 | 0.114 | 0.013", "1.00 | 1.46 | 0.202 | 0.000", "1.83 | 2.67 | 0.669 | 0.150", "2.65 | 3.87 | 1.393 | 0.613", "3.47 | 5.05 | 2.378 | 1.408", "4.32 | 6.29 | 3.708 | 2.604"]}, "host_crystal": {"primitive_cell_Å": ["0.0000 1.7799 -1.7799", "-1.7799 -1.7799 0.0000", "0.0000 1.7799 1.7799"], "supercell_matrix": [[-3, 0, 3], [-3, 0, -3], [-3, -6, -3]], "nearest_image_Å": 10.7, "means_over_directions_in_r²SCAN": {"optical_permittivity": 5.78, "static_permittivity": 5.78}, "masses_of_one_band_and_valley_in_HSE06": {"electron": {"density_of_states": 0.48, "harmonic_mean": 0.37}, "hole": {"density_of_states": 0.61, "harmonic_mean": 0.33}}}, "notes_on_the_results": {"notes_with_values_in_HSE06_unless_they_name_another_method": ["In r²SCAN the level lies outside the gap, so one of the two charges would give up its carrier to a band.", "In r²SCAN the curves leave out one or more points at or between the minima, from where the energy or slope breaks from their trend, so barriers beyond that are less sure."]}, "run_times": ["HSE06 relaxation and search for lower electronic states in our DFT code, 3 runs (216 atoms): 29 to 43 s each on one H100.", "HSE06 in our DFT code: both charges' relaxations, the points of both curves, and the searches for lower electronic states (216 atoms): 224 s on one H100.", "HSE06 relaxation of the perfect supercell, and band edges in the primitive cell, in our DFT code (216 atoms): 9 s on one H200.", "HSE06 electron–phonon couplings with the band edges in our DFT code (216 atoms): 144 s on one H100.", "DD-r²SCAN in our DFT code: both charges' relaxations, the points of both curves, and the searches for lower electronic states (216 atoms): 403 s on one H100.", "DD-r²SCAN relaxation of the perfect supercell, and band edges in the primitive cell, in our DFT code (216 atoms): 15 s on one H100.", "HISS in our DFT code: both charges' relaxations, the points of both curves, and the searches for lower electronic states (216 atoms): 267 s on one H100.", "HISS relaxation of the perfect supercell, and band edges in the primitive cell, in our DFT code (216 atoms): 27 s on one H200.", "r²SCAN in our DFT code: both charges' relaxations, the points of both curves, and the searches for lower electronic states (216 atoms): 1,799 s on 32 vCPUs (AMD EPYC 9755).", "r²SCAN relaxation of the perfect supercell, and band edges in the primitive cell, in our DFT code (216 atoms): 71 s on 32 vCPUs (Intel Xeon)."]}